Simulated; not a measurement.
{"formula": "Na3PtSb2", "space_group": "Immm", "property": "relaxed structure and formation energy", "method": {"name": "r²SCAN+rVV10", "program": "our DFT code"}, "notes": ["The values with spin–orbit coupling rest on a further run, with no atom moved. All the others leave it out. In our tests on six compounds, our DFT code and VASP differed by 0.01 eV per atom on average in the coupling's effect on the formation energy.", "The hull is built from a list of measured and predicted phases of these elements, in the same method. Most of those were relaxed by a learned potential and then loosely by DFT, which in a few left the potential's cell as it was.", "In our tests the cohesive energies of 22 transition metals missed by 0.4 eV per atom on average, and a compound carries its elements' errors in proportion.", "The states at the Fermi level are averaged over about 0.1 eV.", "A label such as Na1 counts that element's sites, in the structure's order.", "The formation energy is relative to bcc Na, fcc Pt and rhombohedral Sb.", "Our list of phases has no other structure of this formula, so none was compared."], "structure": {"cell": {"a": 3.627, "b": 5.05, "c": 16.244}, "sites": [["Na", "2a", 0, 0, 0], ["Na", "4j", 0.5, 0, 0.1816], ["Pt", "2c", 0.5, 0.5, 0], ["Sb", "4j", 0.5, 0, 0.3792]], "relaxed_in": "r²SCAN+rVV10", "before_relaxation": {"source": "a calculated one from the Alexandria database", "space_group": "Immm", "cell": {"a": 3.61, "b": 5.167, "c": 16.571}, "sites": [["Na", "2a", 0, 0, 0], ["Na", "4j", 0.5, 0, 0.1826], ["Pt", "2c", 0.5, 0.5, 0], ["Sb", "4j", 0.5, 0, 0.379]]}}, "values": {"formation_energy_eV_per_atom": -0.526, "energy_above_hull_meV_per_atom": 31, "cohesive_energy_eV_per_atom": 3.04, "band_gap_eV": 0.0, "states_at_fermi_level_per_eV_per_atom": 0.26, "unenhanced_sommerfeld_coefficient_mJ_per_K2_per_mol_of_atoms": 0.62, "density_g_per_cm3": 5.67, "volume_Å3_per_atom": 24.79, "magnetic_order": "none", "formation_energy_with_spin_orbit_eV_per_atom": -0.513, "band_gap_with_spin_orbit_eV": 0.0, "states_at_fermi_level_with_spin_orbit_per_eV_per_atom": 0.27, "dimensions_of_bonding": 3, "is_polar": false, "nearest_neighbours_Å": {"Pt–Sb": 2.67, "Na–Pt": 3.11, "Na–Sb": 3.2}, "neighbours": {"Na1": "4 Pt at 3.11 Å, 4 Sb at 3.20 Å and 6 Na (4 at 3.46 and 2 at 3.63 Å)", "Na2": "5 Sb (1 at 3.21 and 4 at 3.26 Å) and 8 Na (2 at 3.46, 2 at 3.63 and 4 at 3.82 Å)", "Pt": "4 Sb at 2.67 Å and 4 Na at 3.11 Å", "Sb": "2 Pt at 2.67 Å (85° apart) and 7 Na (2 at 3.20, 1 at 3.21 and 4 at 3.26 Å)"}, "shortest_distances_of_other_pairs_Å": {"Pt–Pt": 3.63, "Sb–Sb": 3.63}, "lowest_mixture_of_other_formulas": [{"formula": "Na3Sb", "space_group": "P6_3/mmc", "share_of_atoms": 0.444, "formation_energy_eV_per_atom": -0.56, "structure_is_from": "the Materials Project"}, {"formula": "Na3Pt2Sb2", "space_group": "Pbcm", "share_of_atoms": 0.389, "formation_energy_eV_per_atom": -0.564, "structure_is_by_analogy": true}, {"formula": "PtSb2", "space_group": "Pa-3", "share_of_atoms": 0.167, "formation_energy_eV_per_atom": -0.53, "structure_is_from": "the Materials Project"}], "energy_above_that_mixture_meV_per_atom": 31}, "notes_on_the_results": {"notes": ["DFT reaches this structure both by itself and after a learned potential has taken the relaxation's first steps. No distortion of lower symmetry was looked for, except any that an order of spins or orbitals brings, so the crystal may be unstable against one.", "No moments survive from a start with parallel spins."], "on_the_method": {"known_error": "On compounds with a large volume per atom in our tests, it missed measured formation enthalpies by 0.06 eV per atom and volumes by 1.7% on average. Its competing phases and elements may have used any of our builds. Put on one zero, their energies agreed within 0.13 meV per atom in nine of ten, but about one magnetic run in fifty ended in another state."}}, "run_times": {"relaxation_and_ground_state": ["The learned potential PET-MAD, first guess at the structure, which DFT may not use (6 atoms): 14 s on 4 vCPUs (Intel Xeon).", "Our DFT code, r²SCAN+rVV10 single point, 5 runs (6 atoms): from 8 s (240 k-points, light settings) to 19 s (560 k-points) on 4 vCPUs (Intel Xeon), summing to 73 s.", "Our DFT code, r²SCAN+rVV10 relaxation, 3 runs (6 atoms): from 4 s (288 k-points, 2 steps) to 11 s (560 k-points, 6 steps) on 16 vCPUs, summing to 26 s.", "Our DFT code, r²SCAN+rVV10 relaxation (6 atoms, 96 k-points, 4 steps): 12 s on 4 vCPUs (Intel Xeon).", "Our DFT code, r²SCAN+rVV10 single point with band energies (6 atoms, 336 k-points, bands at 286 k-points): 12 s on 16 vCPUs (Intel Xeon).", "Our DFT code, r²SCAN+rVV10 single point with density of states (6 atoms, 120 k-points, 960-point k-mesh for the density of states): 12 s on 4 vCPUs (Intel Xeon).", "Our DFT code, r²SCAN+rVV10+SOC single point with density of states (6 atoms, 120 k-points, 960-point k-mesh for the density of states): 23 s on 16 vCPUs (Intel Xeon).", "Together these used 24 vCPU-minutes."]}}